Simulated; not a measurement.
{"film": "amorphous La₂Hf₂O₇", "guest": "W", "charge": "0", "method": "Plane-wave PAW DFT in our DFT code, at Γ, in fixed periodic cells with one added atom of the guest. Many starts were proposed by a learned potential, and r²SCAN found every structure here, with a cutoff of 330 eV, coarse grids and a held total spin. Energies are single points at those structures, with a free spin and the program's search for lower electronic states, in r²SCAN, r²SCAN+rVV10 and PBEsol at 570 eV, and in HSE06 and DD-PBE0 at 510 eV. (The cutoffs are smooth, and the program's warnings quote their upper ends, 10% higher.) Another method may prefer another site, spin or path than r²SCAN's. DD-PBE0 is PBE0 with 1/ε∞ of exact exchange, here 0.24. A full shell with a wide gap was tested for a magnetic state only in r²SCAN. There is no spin–orbit coupling, and no thermal or zero-point term. A cell's highest filled and lowest empty Kohn–Sham levels are given where they lie at the guest, shifted for its images, which can put them outside the gap.", "cells": "The film is modelled by 6 periodic cells, with no surface, which were chosen from 8 for a low energy and a wide gap. First the learned potential PET-MAD-S 1.6 quenched them from the melt at a median rate of about 80 K/ps, with springs to keep hot anions from pairing. r²SCAN, in an earlier build of our DFT code, then aged each by keeping whichever of over 100 local disturbances lowered it, and r²SCAN+rVV10 relaxed it to zero stress. This record uses 2 of them.", "check_against_measurements": "This film and charge haven't been checked. In the method's main check, which it missed, singly charged ions' barriers in SiO₂ and As₂Se₃ were about a quarter too low. Six looser comparisons were from 56% too low to 31% too high, and four disputed or doubtful measurements were missed by factors of 2 to 9.", "known_errors": "Cells' barriers scatter by a median 21% of their mean. A missed chain leaves a barrier too high, and a missed site too low. Searched twice as hard from another seed, 11 barriers under 2.8 eV moved by a mean of 7% (37% at worst). Higher ones are usually too high: 11 moved by a mean of 12% (39% at worst), mostly downwards. The RPA, at r²SCAN's structures, differed from 113 full shells' barriers by a mean of 4%, and VASP's r²SCAN from 14 barriers by 1%. In cells four times as large, 9 barriers at charge +1 moved by a mean of 1.4%, and 3 other saddles weren't found again. Real films have rarer and deeper traps, and other defects, than a few small cells do.", "film_alone": {"atoms_in_a_cell": {"Hf": 20, "La": 20, "O": 70}, "density_g_per_cm3": 7.73, "r²SCAN_permittivity_at_Γ_as_a_median_of_three_cells": {"static": 21.91, "optical": 4.13}, "gap_at_Γ_eV": {"r²SCAN": 4.1, "r²SCAN+rVV10": 4.03, "PBEsol": 3.6, "HSE06": 5.19, "DD-PBE0": 5.84}}, "definitions": "A cell's barrier is the highest top on the lowest chain of hops found that takes the guest from its lowest site to a site at least 10 Å away, and counts from the lowest site. The search, in r²SCAN, pulled the guest from the low sites in many directions, ran elastic bands between some of them, converged the saddles that mattered, and relaxed to both sides of each. The other methods were run only at the first site and r²SCAN's one or two highest tops, so they can miss their own highest. It's that atom's own barrier, with no field and no other defect. The charge is the whole cell's, and the barrier has no correction for its images. The film's strain energy is that of its atoms as they stand, with the guest taken away, over the untouched film. Its lasting change compares the last site with the first, each emptied and relaxed. Two of the film's atoms count as bonded up to 0.33 Å over their covalent radii's sum, unless both are Si, Ge, B or P and they share two or more N, O or C neighbours. A bond is listed as broken or made only if their distance also changes by over 0.5 Å, and a metal's contacts with metals, Si or Ge aren't listed.", "this_charge's_mean_energy_over_the_stablest_at_mid-gap_eV": {"r²SCAN": 3.79, "HSE06": 4.53}, "mean_barrier_eV": {"r²SCAN": 2.64, "r²SCAN+rVV10": 2.62, "PBEsol": 2.83, "HSE06": 2.8, "DD-PBE0": 2.79}, "methods_spread_percent_of_r²SCAN's": 8, "methods_agree_on_the_cells'_order": true, "rates": {"about": "log₁₀ of the rate a second of such a move, from each method's mean barrier, with an assumed prefactor of 10¹³ a second, no field, and the film and the charge unchanged. An error of 0.2 eV is 1.5 powers of ten at 400 °C.", "100 °C": {"r²SCAN": -22.7, "r²SCAN+rVV10": -22.4, "PBEsol": -25.2, "HSE06": -24.8, "DD-PBE0": -24.7, "r²SCAN's_slowest_and_fastest_cells": [-23.6, -21.7]}, "400 °C": {"r²SCAN": -6.8, "r²SCAN+rVV10": -6.6, "PBEsol": -8.2, "HSE06": -8.0, "DD-PBE0": -7.9, "r²SCAN's_slowest_and_fastest_cells": [-7.3, -6.2]}}, "by_cell": {"cell 1": {"search": "9 paths that a learned potential proposed, 337 pulls and 23 bands met 192 sites and 44 converged saddles, in 18,077 force calls, of which the last 675 gained little or nothing.", "barrier_eV": {"r²SCAN": 2.71, "r²SCAN+rVV10": 2.67, "PBEsol": 3.1, "HSE06": 3.02, "DD-PBE0": 3.0}, "r²SCAN": {"lowest_site": {"film's_bonds_changed": {"broken": {"Hf–O": 1, "La–O": 4}, "made": {"La–O": 1}}, "neighbours_Å": "O 2.10, O 2.18, O 2.18, O 2.21, O 2.25, Hf 2.67", "guest's_Bader_charge_e": 0.76, "cell's_moment_μB": 2.0, "guest's_Hirshfeld_moment_μB": 1.09, "highest_filled_level": {"over_the_film's_valence_edge_eV": 2.82, "share_on_the_guest": 0.45}, "film's_strain_energy_eV": 2.23, "atoms_within_3.6_Å_of_the_guest_xyz": "O -0.82 1.79 -0.72; O 0.69 -2.00 0.52; O -1.89 -0.18 1.07; O 1.78 1.24 0.44; O -1.52 -0.95 -1.37; Hf 2.16 -0.73 1.38; Hf -2.70 0.74 -0.72; Hf -0.91 -0.48 2.91; La 0.11 2.75 1.44; La 0.05 -0.57 -3.18; La -1.66 -2.80 0.17; O 3.35 -0.76 -0.39; Hf 3.04 1.08 -1.33; O 1.13 -0.96 3.18"}, "highest_top": {"distance_from_the_lowest_site_Å": 4.5, "film's_bonds_changed_since_then": {"broken": {"La–O": 9}, "made": {"Hf–O": 2, "La–O": 10}}, "neighbours_Å": "O 2.10, O 2.13, O 2.26, O 2.30, La 2.81, O 2.85, La 2.92", "guest's_Bader_charge_e": 0.7, "cell's_moment_μB": 4.0, "guest's_Hirshfeld_moment_μB": 2.33, "highest_filled_level": {"over_the_film's_valence_edge_eV": 2.93, "share_on_the_guest": 0.46}, "lowest_empty_level": {"over_the_film's_valence_edge_eV": 3.75, "share_on_the_guest": 0.29}, "film's_strain_energy_eV": 3.64, "atoms_within_3.6_Å_of_the_guest_xyz": "O 0.82 1.49 1.24; O -1.36 1.52 -0.60; O -1.52 0.17 1.66; O 1.21 -1.42 1.35; La 1.00 0.18 -2.61; O -1.46 -0.23 -2.44; Hf -1.06 2.35 1.24; La -0.93 -2.35 1.46; O 3.07 0.82 -1.59; O 0.44 2.78 -2.21"}, "hops": [{"top_eV": 1.21, "neighbours_at_the_top_Å": "O 2.02, O 2.03, O 2.03, O 2.31, La 3.21", "next_site_eV": 0.21, "neighbours_there_Å": "O 2.10, O 2.14, O 2.17, O 2.22, O 2.25, Hf 2.67", "guest_moves_Å": 0.1, "film's_largest_move_Å": 1.1, "lesser_sites_passed": 1}, {"top_eV": 2.53, "neighbours_at_the_top_Å": "O 1.97, O 2.02, O 2.33, O 2.77, La 2.88, La 2.88, Hf 2.93", "next_site_eV": 1.53, "neighbours_there_Å": "O 2.08, O 2.10, O 2.14, O 2.14, La 2.75, La 2.96", "guest_moves_Å": 3.5, "film's_largest_move_Å": 0.7, "lesser_sites_passed": 4}, {"top_eV": 2.71, "neighbours_at_the_top_Å": "O 2.10, O 2.13, O 2.26, O 2.30, La 2.81, O 2.85, La 2.92", "next_site_eV": 1.22, "neighbours_there_Å": "O 1.93, O 2.00, O 2.26, La 2.94, La 2.95, La 2.99", "guest_moves_Å": 3.6, "film's_largest_move_Å": 1.1, "lesser_sites_passed": 3}, {"top_eV": 2.69, "neighbours_at_the_top_Å": "O 1.95, O 2.15, O 2.37, La 2.87, La 2.88", "next_site_eV": 1.29, "neighbours_there_Å": "O 2.08, O 2.10, O 2.10, O 2.24, O 2.47, La 2.87", "guest_moves_Å": 3.1, "film's_largest_move_Å": 1.2, "lesser_sites_passed": 3}, {"top_eV": 1.93, "neighbours_at_the_top_Å": "O 2.01, O 2.10, O 2.13, O 2.33, O 2.73, La 2.79, La 2.92", "next_site_eV": 1.05, "neighbours_there_Å": "O 2.08, O 2.11, O 2.11, O 2.31, La 3.21", "guest_moves_Å": 0.9, "film's_largest_move_Å": 1.4, "lesser_sites_passed": 2}, {"top_eV": 2.56, "neighbours_at_the_top_Å": "O 1.93, O 1.95, La 2.84, La 2.86", "next_site_eV": 1.19, "neighbours_there_Å": "O 2.04, O 2.12, O 2.12, O 2.24, O 2.60, Hf 2.70", "guest_moves_Å": 6.0, "film's_largest_move_Å": 1.2, "lesser_sites_passed": 7}], "film's_bonds_changed_at_the_end": {"broken": {"La–O": 2}, "made": {"Hf–O": 1, "La–O": 4}}, "lasting_change_in_the_film_eV": -0.08}}, "cell 2": {"search": "9 paths that a learned potential proposed, 398 pulls and 30 bands met 254 sites and 51 converged saddles, in 22,340 force calls, of which the last 5,114 gained little or nothing.", "barrier_eV": {"r²SCAN": 2.57, "r²SCAN+rVV10": 2.57, "PBEsol": 2.56, "HSE06": 2.57, "DD-PBE0": 2.57}, "r²SCAN": {"lowest_site": {"film's_bonds_changed": {"broken": {"Hf–O": 2, "La–O": 3}, "made": {"Hf–O": 3, "La–O": 2}}, "neighbours_Å": "O 2.04, O 2.08, O 2.16, O 2.18, La 2.85", "guest's_Bader_charge_e": 0.67, "cell's_moment_μB": 2.0, "guest's_Hirshfeld_moment_μB": 1.08, "highest_filled_level": {"over_the_film's_valence_edge_eV": 2.79, "share_on_the_guest": 0.5}, "film's_strain_energy_eV": 2.61, "atoms_within_3.6_Å_of_the_guest_xyz": "O 1.35 -1.45 -0.49; O -0.91 1.67 0.82; O -1.43 0.72 -1.45; O 0.74 -0.25 2.03; La -1.63 -2.25 -0.68; Hf 1.79 1.52 1.65; Hf 1.58 -0.60 -2.33; Hf -2.82 1.00 0.12; La 0.03 2.90 -1.21; O -0.16 -3.11 1.19; O 3.24 0.33 0.85; O -0.09 -1.77 -2.88; O 1.84 2.86 0.28; La 2.15 -2.12 1.65; O 2.43 1.29 -2.21; La -1.13 -1.70 2.96"}, "highest_top": {"distance_from_the_lowest_site_Å": 3.5, "film's_bonds_changed_since_then": {"broken": {"Hf–O": 5, "La–O": 4}, "made": {"Hf–O": 4, "La–O": 8}}, "neighbours_Å": "O 2.04, O 2.06, O 2.06, Hf 2.63", "guest's_Bader_charge_e": 0.69, "cell's_moment_μB": 2.0, "guest's_Hirshfeld_moment_μB": 1.42, "highest_filled_level": {"over_the_film's_valence_edge_eV": 2.8, "share_on_the_guest": 0.44}, "lowest_empty_level": {"over_the_film's_valence_edge_eV": 3.75, "share_on_the_guest": 0.38}, "film's_strain_energy_eV": 2.67, "atoms_within_3.6_Å_of_the_guest_xyz": "O -1.13 1.56 -0.67; O -0.84 0.48 1.82; O 0.75 -0.38 -1.88; Hf -2.54 0.49 0.49; Hf 0.39 -2.37 -1.54; O 0.24 -2.95 0.43; La 1.24 1.26 2.57; La -1.35 0.43 -2.84; O 2.51 2.00 0.21; O 2.93 -0.66 1.65; La 2.39 1.32 -2.12; O -1.64 -2.59 -1.79; Hf -1.27 -0.92 3.19"}, "hops": [{"top_eV": 2.25, "neighbours_at_the_top_Å": "O 1.94, O 1.95, O 2.68, O 2.69, La 2.86, Hf 3.01, La 3.50", "next_site_eV": 0.75, "neighbours_there_Å": "O 2.06, O 2.06, O 2.14, O 2.19, Hf 2.82, La 2.88", "guest_moves_Å": 2.6, "film's_largest_move_Å": 1.8, "lesser_sites_passed": 3}, {"top_eV": 2.57, "neighbours_at_the_top_Å": "O 2.04, O 2.06, O 2.06, Hf 2.63", "next_site_eV": 0.65, "neighbours_there_Å": "O 2.12, O 2.14, O 2.16, O 2.18, O 2.83, La 2.89, La 2.90", "guest_moves_Å": 4.9, "film's_largest_move_Å": 1.5, "lesser_sites_passed": 6}, {"top_eV": 1.96, "neighbours_at_the_top_Å": "O 1.90, O 1.90, Hf 2.56, La 3.36", "next_site_eV": 0.93, "neighbours_there_Å": "O 1.91, O 1.92, O 2.15, Hf 2.72, La 3.42", "guest_moves_Å": 3.1, "film's_largest_move_Å": 1.7, "lesser_sites_passed": 3}, {"top_eV": 1.74, "neighbours_at_the_top_Å": "O 1.87, O 1.97, O 2.74, La 2.89, La 2.96", "next_site_eV": 0.6, "neighbours_there_Å": "O 2.15, O 2.17, O 2.17, O 2.21, La 2.82", "guest_moves_Å": 2.9, "film's_largest_move_Å": 1.5, "lesser_sites_passed": 3}, {"top_eV": 1.97, "neighbours_at_the_top_Å": "O 1.89, O 1.92, O 2.58, La 2.85", "next_site_eV": 0.55, "neighbours_there_Å": "O 1.95, O 2.09, O 2.15, O 2.54, La 3.06", "guest_moves_Å": 3.4, "film's_largest_move_Å": 2.1, "lesser_sites_passed": 4}, {"top_eV": 2.24, "neighbours_at_the_top_Å": "O 1.88, O 1.92, La 2.88, La 3.39", "next_site_eV": 1.09, "neighbours_there_Å": "O 2.02, O 2.13, O 2.15, O 2.19, Hf 2.59", "guest_moves_Å": 3.6, "film's_largest_move_Å": 2.1, "lesser_sites_passed": 5}], "film's_bonds_changed_at_the_end": {"broken": {"Hf–O": 4, "La–O": 4}, "made": {"Hf–O": 4, "La–O": 6}}, "lasting_change_in_the_film_eV": -0.44}}}, "doubts": ["Some of these results are doubtful; see the notes after them."], "notes_on_the_results": {"doubts": ["At the highest top in cell 1, the state in r²SCAN, r²SCAN+rVV10, PBEsol, HSE06 and DD-PBE0 has a moment of about 4 μB, but the structure was found with 2.", "At the highest top in cell 1, the program questions the state or energy in r²SCAN, r²SCAN+rVV10 and PBEsol (changed_orbitals).", "The search in cell 1 was still finding lower chains or sites near its end."]}, "run_times": ["further relaxations at one charge, in r²SCAN at the searches' cutoff, in our DFT code, 2 runs (111 atoms): 297 to 311 s each on one H100.", "a stretch of the search for hops, in r²SCAN at the searches' cutoff, in our DFT code, 6 runs (111 atoms): 509 to 4,395 s each on one H100.", "searches for saddles and their ends with a learned potential, and not DFT, 4 runs (111 atoms): 272 to 872 s each on one shared H100.", "saddles from proposed paths, in r²SCAN at the searches' cutoff, in our DFT code, 2 runs (111 atoms): 879 to 889 s each on one H100.", "bands that could complete a lower chain, in r²SCAN at the searches' cutoff, in our DFT code, 3 runs (111 atoms): 118 to 244 s each on one H100.", "single points in r²SCAN, with the search for lower states, in our DFT code, 8 runs (110 to 111 atoms): 166 to 2,733 s each on 8 vCPUs (AMD EPYC 9755).", "single points in r²SCAN, then r²SCAN+rVV10, then PBEsol, with the search for lower states, in our DFT code, 5 runs (111 atoms): 748 to 1,334 s each on 8 vCPUs (AMD EPYC 9755).", "single points in HSE06, then DD-PBE0, with the search for lower states, in our DFT code, 5 runs (111 atoms): 54 to 70 s each on one H100.", "relaxations of the film with the guest taken out, in r²SCAN at the searches' cutoff, in our DFT code, 2 runs (110 atoms): 519 to 916 s each on 4 vCPUs (AMD EPYC 9755)."]}